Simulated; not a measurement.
{"subject": "Segregation of As in place of Si to the coincidence interface of tetragonal MoSi2(110) with N-terminated TiN(111)", "series": ["Guests in place of Si at the coincidence interface of tetragonal MoSi2(110) with N-terminated TiN(111), in which the guest changes", "As in place of Si at the interfaces of MoSi2 (C11b), in which the other material or the faces that meet changes"], "method": "Plane-wave PAW r²SCAN, at a cutoff of 510 eV, with no spin–orbit coupling, zero-point energy or entropy. The periodic cell has 141 sites and one guest for every 0.71 nm² of the interface, 9.0 Å from its images. Its size is fixed, and its second interface, whose atoms are held, is 14.2 Å away across the MoSi2. The learned potential PET-MAD proposed forms at the interface from 59 starts. r²SCAN relaxed 7 of those forms, mostly the likeliest to be lowest. The perfect crystal, in a cell of 81 sites, was searched likewise. Throughout, the perfect crystal included, the guest replaces one Si atom. It may prefer another sort of site, which isn't compared here. A guest beside a vacancy wasn't tried, and a large one may lie lower there. Nor was it tried on the sites of the TiN or inside that, where it may lie lower. Relaxations ran to 0.015 eV/Å, looser than the program's default, on 6 k-points with a Gaussian smearing of 0.25 eV. Each energy is a single point on 35 k-points, at a smearing of 0.15 eV, with a search for lower electronic states, extrapolated to no smearing. In those the program solves a few k-points and interpolates to the rest, which isn't its default, and the search's trials take a coarser mesh. The other cells' meshes are about as dense. The other methods are such single points on r²SCAN's lowest structures, scaled to their own volume of MoSi2: PBEsol (480 eV, lengths × 0.9978) and RPBE (480 eV, lengths × 1.0101). Neighbours are an element's atoms up to 1.25 times as far as its nearest. A segregation energy is a form's energy less that of the guest's lowest form in the perfect crystal, so a negative one means that the interface binds it. The perfect crystal's lowest form was also relaxed in r²SCAN in a cell of 432 sites. That changes its lowest energy by -0.05 eV in r²SCAN, -0.05 eV in PBEsol and -0.05 eV in RPBE, and the segregation energies count from there. Whether the guest would dissolve or precipitate isn't tested.", "known_errors": "In our tests on 6 cases at interfaces, twice the area moved the lowest segregation energy by 0.04 eV on average (8% of the mean size, and at most 0.11 eV), and the change in the work of separation by 0.07 eV on average (8% of the mean size, and at most 0.18 eV). Harder searches on other potentials found a form over 0.05 eV lower, in the bulk or at the interface, in none of 20 random cases, and on the faces in 4 of 20. None of those tests had a compound wire or SiO2. In MoSi2 and WSi2 a defect's energy can converge slowly with the cell's size. So a weak binding's sign may differ at a lower coverage. ", "lab_check": "Too few measurements could be compared to pass or fail our segregation energies at interfaces. Against the only one, a loosely measured enthalpy at Al's interface with Al₂O₃, r²SCAN bound the guest too weakly, by 57% of the measured size.", "clean_interface": {"method": "r²SCAN", "surface_cells_of_wire_and_partner": [4, 9], "angle_between_their_shortest_lattice_vectors_deg": 0.1, "wire_strain_percent": 0, "partner_principal_strains_percent": [0.9, 0.6], "wire_thickness_A": 14.2, "partner_thickness_A": 9.4, "wire_atoms_in_a_full_layer": 12, "wire_atoms_added_at_the_interface": 6, "wires_outer_layers": [{"atoms": 6, "spacing_from_the_partners_first_layer_A": 0.97}, {"atoms": 12, "spacing_from_the_partners_first_layer_A": 3.25}], "pairs_across_the_interface": {"Mo-N": {"shortest_A": 2.11, "within_2.7_A": {"pairs_per_nm2": 8.5, "mean_A": 2.15}}, "Mo-Ti": {"shortest_A": 2.66, "within_3.77_A": {"pairs_per_nm2": 8.5, "mean_A": 2.81}}, "Si-N": {"shortest_A": 1.81, "within_2.18_A": {"pairs_per_nm2": 16.9, "mean_A": 1.86}}, "Si-Ti": {"shortest_A": 2.41, "within_3.25_A": {"pairs_per_nm2": 14.1, "mean_A": 2.8}}}, "work_of_separation_J_m2": 3.15, "parted_face": "The faces keep the interface's own arrangement or number of atoms, so they aren't both perfect.", "work_of_adhesion_against_a_perfect_face_J_m2": 2.27, "work_of_parting_one_layer_within_the_wire_J_m2": 4.23, "found_by": "learned potentials' searches over translations and the number of the wire's formula units, with the lowest forms relaxed in r²SCAN. The orientation and termination were chosen, and the interface was kept sharp."}, "in_the_perfect_crystal": [{"form": "in place of Si", "r²SCAN": {"site_without_the_guest": {"neighbours": "9 Si at a mean 2.88 Å and 5 Mo at a mean 2.60 Å", "Voronoi_volume_A3": 13.4}, "guest_to_neighbours_A": {"Mo": [2.6, 2.6, 2.6, 2.6, 2.63], "Si": [2.64, 2.69, 2.69, 2.69, 2.69, 3.22, 3.22, 3.22, 3.22]}, "guest_Voronoi_volume_A3": 13.8, "largest_move_of_the_host_A": 0.06, "guest_Bader_charge_e": -0.54, "guest_Hirshfeld_moment_muB": 0.0}, "PBEsol": {"guest_Hirshfeld_moment_muB": 0.0}, "RPBE": {"guest_Hirshfeld_moment_muB": 0.0}}], "at_the_interface": [{"form": "in place of Si, 2.0 Å from the plane (the roomiest site)", "such_places_per_nm2": 1.41, "r²SCAN": {"site_without_the_guest": {"neighbours": "4 Si at a mean 2.58 Å and 4 Mo at a mean 2.63 Å", "Voronoi_volume_A3": 16.6}, "guest_to_neighbours_A": {"Si": [2.58, 2.69, 2.69, 2.85], "Mo": [2.65, 2.67, 2.67, 2.74], "N": [3.35, 3.78, 3.78]}, "guest_Voronoi_volume_A3": 17.7, "largest_move_of_the_host_A": 0.17, "guest_Bader_charge_e": -0.44, "guest_Hirshfeld_moment_muB": 0.0, "segregation_energy_eV": -0.93}, "PBEsol": {"guest_Hirshfeld_moment_muB": 0.0}, "RPBE": {"guest_Hirshfeld_moment_muB": 0.0}}, {"form": "in place of Si, 2.0 Å from the plane", "such_places_per_nm2": 2.82, "r²SCAN": {"site_without_the_guest": {"neighbours": "4 Si at a mean 2.60 Å, 4 Mo at a mean 2.60 Å and 3 N at a mean 3.79 Å", "Voronoi_volume_A3": 15.6}, "guest_to_neighbours_A": {"Mo": [2.56, 2.63, 2.65, 2.68], "Si": [2.61, 2.68, 2.73, 2.75, 3.17, 3.23], "N": [3.22, 3.87, 3.93]}, "guest_Voronoi_volume_A3": 16.4, "largest_move_of_the_host_A": 0.11, "guest_Bader_charge_e": -0.43, "guest_Hirshfeld_moment_muB": 0.0, "segregation_energy_eV": -0.74}}, {"form": "in place of Si, 2.1 Å from the plane", "such_places_per_nm2": 1.41, "r²SCAN": {"site_without_the_guest": {"neighbours": "6 Si at a mean 2.76 Å, 4 Mo at a mean 2.58 Å and 3 N at a mean 3.79 Å", "Voronoi_volume_A3": 15.5}, "guest_to_neighbours_A": {"Mo": [2.57, 2.57, 2.63, 2.65], "Si": [2.62, 2.62, 2.69, 2.7, 3.22, 3.22], "N": [3.35, 3.88, 3.88]}, "guest_Voronoi_volume_A3": 16.1, "largest_move_of_the_host_A": 0.08, "guest_Bader_charge_e": -0.43, "guest_Hirshfeld_moment_muB": 0.0, "segregation_energy_eV": -0.68}}, {"form": "in place of Si, 2.0 Å from the plane", "such_places_per_nm2": 2.82, "r²SCAN": {"site_without_the_guest": {"neighbours": "5 Mo at a mean 2.59 Å, 5 Si at a mean 2.73 Å and 2 N at a mean 3.69 Å", "Voronoi_volume_A3": 14.3}, "guest_to_neighbours_A": {"Mo": [2.45, 2.5, 2.65, 2.68, 2.71], "Si": [2.59, 2.6, 2.72, 2.88, 3.2], "N": [3.27, 4.05]}, "guest_Voronoi_volume_A3": 14.9, "largest_move_of_the_host_A": 0.07, "guest_Bader_charge_e": -0.54, "guest_Hirshfeld_moment_muB": 0.0, "segregation_energy_eV": -0.53}}, {"form": "in place of Si, 1.8 Å from the plane", "such_places_per_nm2": 1.41, "r²SCAN": {"site_without_the_guest": {"neighbours": "4 Si at a mean 2.72 Å and 6 Mo at a mean 2.65 Å", "Voronoi_volume_A3": 14.9}, "guest_to_neighbours_A": {"Si": [2.52, 2.86, 2.86, 2.93], "Mo": [2.59, 2.59, 2.63, 2.63, 2.72, 2.81]}, "guest_Voronoi_volume_A3": 15.5, "largest_move_of_the_host_A": 0.07, "guest_Bader_charge_e": -0.65, "guest_Hirshfeld_moment_muB": 0.0, "segregation_energy_eV": -0.48}}, {"form": "in place of Si, 2.1 Å from the plane", "such_places_per_nm2": 1.41, "r²SCAN": {"site_without_the_guest": {"neighbours": "4 Mo at a mean 2.56 Å and 9 Si at a mean 2.85 Å", "Voronoi_volume_A3": 13.9}, "guest_to_neighbours_A": {"Mo": [2.54, 2.54, 2.59, 2.62], "Si": [2.65, 2.7, 2.71, 2.71, 2.89, 2.89, 2.93, 3.2, 3.2], "N": [3.49, 3.53, 3.53]}, "guest_Voronoi_volume_A3": 14.3, "largest_move_of_the_host_A": 0.06, "guest_Bader_charge_e": -0.48, "guest_Hirshfeld_moment_muB": 0.0, "segregation_energy_eV": -0.35}}, {"form": "off its site, 0.3 Å from the plane, with one Si site (the tightest) left empty 1.6 Å away", "such_places_per_nm2": 1.41, "r²SCAN": {"site_without_the_guest": {"neighbours": "3 N at a mean 1.83 Å and 1 Mo at a mean 2.43 Å", "Voronoi_volume_A3": 11.6}, "guest_off_that_site_A": 1.57, "guest_to_neighbours_A": {"N": [1.89], "Si": [2.26], "Mo": [2.44, 2.46]}, "guest_Voronoi_volume_A3": 13.7, "largest_move_of_the_host_A": 0.32, "guest_Bader_charge_e": -0.23, "guest_Hirshfeld_moment_muB": 0.0, "segregation_energy_eV": 0.72}}], "lowest_form": {"segregation_energy_eV": {"r²SCAN": -0.93, "PBEsol": -0.84, "RPBE": -0.91}, "agreement": "The methods agree on the sign. In r²SCAN, PBEsol and RPBE the interface binds the guest. They span 0.09 eV, or 10% of the largest."}, "cohesion": {"method": "The cell is parted between its two materials by 13 Å of vacuum, with a dipole correction, and relaxed. The change in the work of separation is the guest's energy on the faces less that in its lowest form at the interface (Rice and Wang's measure), so a positive one strengthens it and a negative one embrittles it. This is ideal brittle parting, with no plasticity, and it matters only as far as the guest gathers there. r²SCAN relaxed 4 of the potential's forms on the faces. The two materials stay joined at the cell's second interface.", "lab_check": "This sort missed its lab check, of the sign of a guest's effect on adhesion. With the guest in the lowest form that counted on either face, r²SCAN (in some cases r²SCAN+rVV10) had the right sign in 12 of 13 cases where it lowers a measured adhesion, and in 6 of 11 where it raises one (3 of 11 before we found values on oxides' faces unsound, and stopped counting them). With the guest kept on the wire's face those were 9 of 13 and 9 of 11. Most of the measurements are loose, and a bare face can be far more reactive than a real one.", "doubts": ["Some of these results are doubtful; see the notes after them."], "with_the_guest_on_the_face_of_the_wire": {"form": "in place of Si, in the outermost plane of the face of MoSi2", "r²SCAN": {"site_without_the_guest": {"neighbours": "3 Mo at a mean 2.48 Å and 7 Si at a mean 3.59 Å"}, "guest_to_neighbours_A": {"Mo": [2.5, 2.52, 2.59]}, "largest_move_of_the_host_A": 0.14, "guest_Bader_charge_e": -0.57, "guest_Hirshfeld_moment_muB": 0.06, "change_in_work_function_eV": -0.21, "segregation_energy_eV": -2.09}, "PBEsol": {"guest_Hirshfeld_moment_muB": 0.0}, "RPBE": {"guest_Hirshfeld_moment_muB": 0.04}, "change_in_work_of_separation_eV_per_guest": {"r²SCAN": -1.15, "PBEsol": -1.12, "RPBE": -1.1}, "at_this_coverage": {"r²SCAN": {"J_m2": -0.26, "percent_of_the_clean_work": -8.3}}, "agreement": "The methods agree on the sign. In r²SCAN, PBEsol and RPBE it lowers the work of this parting, which may not be the easiest. They span 0.05 eV, or 4% of the largest."}, "with_the_guest_on_the_face_of_the_other_material": "No form there counted, so there's no value, though that parting may be the easier one.", "notes_on_the_results": {"doubts": ["The host's moves on the faces count from a stored cell, which moves by up to 1.1 Å with no guest.", "In r²SCAN, PBEsol and RPBE, on the faces, the cell without the guest is magnetic, and the guest can change its moments.", "So its faces are metastable, and the value of a guest that disturbs them is unsure by up to about 0.3 eV."]}}, "structure": {"about": "The lowest form at the interface, relaxed in r²SCAN, in Å, from the guest outwards. The interface is normal to z.", "cell": [[9.035, 0.0, 0.0], [4.496, 7.837, 0.0], [1.022, 0.592, 23.645]], "atoms": "As 0.00 0.00 0.00; Si 2.23 1.29 -0.12; Mo -2.27 -1.31 -0.38; Mo -0.10 2.65 -0.24; Mo 2.25 -1.40 -0.24; Si -0.06 -2.68 -0.25; Si -2.36 1.28 -0.25; Mo 1.09 0.63 -2.43; Si -1.15 -0.67 -2.52; N -1.03 -0.60 3.13; Si -1.17 1.94 -2.48; Si 1.10 -1.99 -2.48; Si -2.31 -1.34 2.05; Si -0.87 2.98 2.09; Si 2.16 -2.24 2.09; N 0.43 2.19 3.06; N 2.11 -0.72 3.06; Mo 2.10 2.84 1.95; Mo 3.51 0.41 1.95; Si 1.07 3.24 -2.47; Si 3.35 -0.68 -2.47; Mo -3.44 0.63 -2.52; Mo -1.16 -3.30 -2.52; N -2.38 2.29 2.91; N 0.80 -3.21 2.91; Ti -0.91 1.12 4.18; Ti 0.52 -1.35 4.18; Si -4.45 -0.11 -0.21; Si -2.31 -3.81 -0.21; Si 3.34 1.93 -2.46; Si -3.42 -1.98 -2.53; Ti 2.10 1.22 4.06; Si -0.02 -0.01 -4.76; N -3.79 -0.57 3.00; N -2.38 -3.01 3.00; Mo 4.49 2.60 -0.23; Si -4.53 -2.62 -0.29; Ti -2.44 -1.42 4.45; N 3.82 2.21 3.04; Si 2.20 1.27 -4.74; Mo -0.04 2.58 -4.75; Mo 2.22 -1.32 -4.75; N 0.60 0.35 5.38; Si -2.31 1.28 -4.76; Si -0.04 -2.64 -4.76; Mo -2.29 -1.33 -4.76; Ti 0.68 3.90 4.22; Ti 3.72 -1.35 4.22; N -2.41 0.37 5.48; N -0.87 -2.28 5.48; N -0.91 2.96 5.47; N 2.12 -2.27 5.46; Si 5.18 3.00 2.08; N 2.10 2.95 5.40; N 3.61 0.35 5.40; Si -4.55 -0.02 -4.76; Si -2.28 -3.94 -4.76; Ti 5.16 1.15 4.23; Ti 3.56 3.90 4.24; Ti -0.92 -0.54 6.69; Si 5.57 3.23 -2.48; Ti 0.58 2.08 6.62; Ti 2.09 -0.53 6.62; Mo 4.46 2.59 -4.76; Mo -5.69 -3.29 -2.52; N -5.54 -3.21 2.95; Si -4.56 -2.64 -4.76; Si -1.17 -0.68 -7.01; Mo 1.09 0.63 -7.03; N -3.94 -2.28 5.51; Si 1.11 -1.97 -7.04; Si -1.15 1.94 -7.04; Ti -2.42 2.08 6.69; Ti 0.60 -3.14 6.69; Ti -3.90 -0.53 6.70; Ti -2.40 -3.12 6.70; Si 6.73 3.90 -0.30; Si 3.33 -0.68 -7.03; Si 1.07 3.22 -7.03; Ti 3.62 2.09 6.60; Mo -1.16 -3.28 -7.01; Mo -3.43 0.62 -7.01; Si 3.34 1.94 -7.02; N 0.61 -1.38 7.89; N -0.89 1.22 7.89; Si -3.40 -1.97 -7.01; N 5.12 2.96 5.46; N 2.09 1.21 7.87; N -2.41 -1.40 7.94; N 0.60 3.81 7.87; N 3.60 -1.38 7.87; Ti 6.63 3.84 4.41; Ti -5.38 -3.12 6.67; Ti 0.60 0.34 9.14; Si -6.80 -3.94 -4.75; Si -0.01 -0.01 -9.34; N 5.10 1.22 7.88; N 3.60 3.81 7.88; Ti -2.41 0.37 9.19; Ti -0.88 -2.28 9.19; Si 5.57 3.23 -7.02; Mo -5.68 -3.29 -7.01; Mo -2.27 -1.32 -9.24; Ti 2.10 -2.30 9.12; Ti -0.95 2.97 9.12; Si -0.04 -2.63 -9.28; Si -2.30 1.27 -9.28; Mo 2.21 -1.32 -9.31; Mo -0.04 2.57 -9.31; Si 2.18 1.26 -9.40; Ti 3.59 0.35 9.10; Ti 2.09 2.95 9.10; Ti -3.94 -2.28 9.20; N -0.82 -0.48 10.26; Si -4.57 0.01 -9.29; Si -2.27 -3.96 -9.29; N 0.60 2.10 10.31; N 2.12 -0.53 10.31; Mo 4.45 2.58 -9.24; Si -4.58 -2.65 -9.19; N 0.60 -3.12 10.16; N -2.41 2.08 10.16; Ti 5.11 2.96 9.14; N -4.03 -0.46 10.17; N -2.41 -3.27 10.17; N 6.61 3.83 7.91; N 3.60 2.09 10.26; Si -1.27 -0.74 -11.67; Si -1.14 1.91 -11.67; Si 1.09 -1.95 -11.67; N -5.39 -3.12 10.15; Si -3.46 -2.01 -11.23; Mo -1.09 -3.33 -11.45; Mo -3.43 0.71 -11.45; Mo 2.13 1.23 11.79; Si -6.78 -3.93 -9.23; Si 1.10 3.43 -11.74; Si 3.52 -0.75 -11.74; Si 3.28 1.90 -11.70; Si 5.63 3.26 -11.31; Mo -5.72 -3.31 -11.45"}, "run_times": ["relaxations with the learned potential PET-MAD, which propose the guest's sites, 3 runs (81 to 141 atoms): 72 to 311 s each on 16 vCPUs (AMD EPYC).", "r²SCAN relaxation, 12 runs (81 to 141 atoms): 58 to 898 s each on 8 vCPUs (AMD EPYC, Intel Xeon).", "r²SCAN single point, with a search for lower electronic states, in the DFT code, 4 runs (81 atoms): 231 to 473 s each on 8 vCPUs (AMD EPYC, Intel Xeon).", "PBEsol stresses of the perfect crystal, for its lattice, in the DFT code (3 atoms): 20 s on 16 vCPUs (AMD EPYC).", "PBEsol single point, with a search for lower electronic states, in the DFT code, 4 runs (81 atoms): 78 to 196 s each on 8 vCPUs (AMD EPYC).", "RPBE stresses of the perfect crystal, for its lattice, in the DFT code (3 atoms): 19 s on 16 vCPUs (AMD EPYC).", "RPBE single point, with a search for lower electronic states, in the DFT code, 4 runs (81 atoms): 99 to 208 s each on 8 vCPUs (AMD EPYC).", "r²SCAN single point, with a search for lower electronic states, in the DFT code, 8 runs (141 atoms): 559 to 2,073 s each on 16 vCPUs (AMD EPYC, Intel Xeon).", "PBEsol single point, with a search for lower electronic states, in the DFT code, 5 runs (141 to 432 atoms): 22 to 46 s each on one H100.", "PBEsol single point, with a search for lower electronic states, in the DFT code, 2 runs (141 atoms): 29 to 33 s each on one H200.", "RPBE single point, with a search for lower electronic states, in the DFT code, 5 runs (141 to 432 atoms): 21 to 33 s each on one H100.", "RPBE single point, with a search for lower electronic states, in the DFT code, 2 runs (141 atoms): 32 to 33 s each on one H200.", "r²SCAN relaxation (141 atoms): 34 s on one H200.", "r²SCAN relaxation, 4 runs (141 atoms): 736 to 2,237 s each on 16 vCPUs (AMD EPYC, Intel Xeon).", "r²SCAN relaxation, 4 runs (141 to 432 atoms): 19 to 30 s each on one H100.", "r²SCAN single point, with a search for lower electronic states, in the DFT code (141 atoms): 35 s on one H200.", "r²SCAN single point, with a search for lower electronic states, in the DFT code, 4 runs (141 to 432 atoms): 41 to 69 s each on one H100.", "rev-vdW-DF2 stresses of the perfect crystal, for its lattice, in the DFT code (3 atoms): 36 s on 16 vCPUs (Intel Xeon).", "rev-vdW-DF2 single point, with a search for lower electronic states, in the DFT code, 2 runs (81 atoms): 112 to 127 s each on 8 vCPUs (AMD EPYC).", "rev-vdW-DF2 single point, with a search for lower electronic states, in the DFT code, 2 runs (432 atoms): 22 to 34 s each on one H100."]}